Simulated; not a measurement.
{"material": "amorphous SiO₂/largely crystalline HfO₂ with an oxide layer of Sc", "family": "dipole layers between amorphous silica and largely crystalline hafnia", "design": {"dopant": "Sc", "codopant": null, "share": 50}, "added_cations_1e14_per_cm2": {"Sc": 7.26}, "method": "Learned potentials made this structure. NEP89 quenched the two films, and PET-MAD relaxed them, and then, with every mass set to 25 u, melted the middle of the stack at 5000 K, held it at 3200 K for 4.5 ps, cooled it to 1400 K in 9 ps and then to 100 K, and relaxed it. r²SCAN at 500 eV (PAW, Γ point, dipole correction) then relaxed it for up to 12 steps, towards 0.12 eV/Å. Atoms tagged 0 stayed where the potentials put them, and those tagged 2 moved as one body. The undoped stacks' and crystalline oxides' values were calculated beforehand in the DFT code, with the same PAW files. A threshold shift is the vacuum step of a blank, which is the same stack with a layer of HfO₂, less this stack's.", "check_against_measurements": "This method missed its check: for six elements, differences between mean shifts were 0.32 V off, where 0.25 was allowed and predicting no change gives 0.44. That supports a large change's direction, and not its size. The other quantities are unchecked. Measured with Sc alone, in other stacks: −0.05 V for a whole film of its oxide, with fixed charge taken out (Adachi et al., ECS Transactions 11(4), 157, 2007).", "limits": "There is no silicon channel, gate metal or fixed charge, and the layer was put at the interface by hand. The potentials have no explicit long-range electrostatics. PET-MAD's energies favour large dipoles more than r²SCAN's do, so it probably exaggerates differences between layers. The slab's free faces can set its gap. The melt's height is fixed by an assumed volume for each oxide, which the added thickness mostly repeats.", "note": "This is one small glass. Its step scatters from glass to glass by 0.6 to 1.2 V, depending on the layer, so only the mean of many is a prediction. A state's shares are as the DFT code divides it among the atoms, and another division would give other shares.", "zero_of_the_shifts": "The blank only adds HfO₂ to HfO₂, which should shift nothing, yet its vacuum step lies 0.26 ± 0.05 V from that of the stack with no layer, for an unknown cause. So the zero of these shifts is unsure by about that much, and those from the blank were mostly more negative than the measured ones. This layer's mean shift is negative from the blank and positive from the stack with no layer, so the calculation doesn't show which way it moves a threshold.", "threshold_shift_of_all_cells_V": {"mean": -0.062, "standard_error": 0.065, "cells": 127, "mean_from_the_stack_with_no_layer": 0.209}, "r2SCAN": {"vacuum_step_hafnia_less_silica_eV": -2.022, "slab_gap_eV": 4.182, "highest_filled_state_shares": {"O": 0.95, "Si": 0.03, "Hf": 0.0, "Sc": 0.02}, "lowest_empty_state_shares": {"O": 0.39, "Si": 0.0, "Hf": 0.61, "Sc": 0.0}, "threshold_shift_V": 0.181, "largest_force_left_eV_per_angstrom": 0.105, "dopants": {"Sc": {"effective_coordination_number": 4.42, "oxygen_bond_angstrom": 2.039, "share_of_its_oxygens_on_Si": 0.46, "share_of_its_oxygens_on_Hf": 0.5}}, "Si_O_Si_bridges": 42, "oxygens_on_one_Si": 12, "O_O_bonds": 0}, "structure_from_the_learned_potentials": {"cell_angstrom": [10.5, 10.5, 29.0], "elements": "O Si O Si O O Si Si O Si O Si O O O O Si O O O O Si Si O O O Si O O O O O Si O O O O Si O O O O Si O O Si Si Si O O O Si O O Si O O O O O O Si Si O O O O O Si Si Si Si O Hf O O Hf O O O Hf Hf O O O Hf O Hf O Hf O O Hf O O O O Hf O O O O O Hf Hf O O Hf Hf O O Hf Hf O Hf O O Hf O O O O O O O O Hf O Hf O Hf O O O O O O Hf O O O Hf Hf Hf O O O Sc O O O Sc Sc O Sc O O O Sc O O Sc Sc Sc", "tags": "00111000011111000101011110011001010101110110101111110011011000000000001111222222211212111121222212111111212122222222212111122221112212121111211111111111111111111111", "positions_angstrom": [[10.264, 2.8, 5.548], [2.263, 7.018, 7.092], [5.532, 5.464, 12.418], [5.835, 9.615, 12.731], [3.924, 6.771, 10.847], [3.798, 2.827, 8.337], [10.419, 5.594, 7.587], [8.931, 3.667, 6.056], [3.517, 6.931, 6.089], [5.0, 5.562, 10.913], [4.479, 1.341, 10.244], [3.744, 2.767, 9.942], [7.087, 3.557, 11.517], [5.618, 9.675, 11.12], [2.628, 7.058, 8.672], [5.298, 7.05, 7.913], [6.586, 6.3, 8.505], [6.193, 3.588, 14.037], [7.691, 7.498, 8.57], [8.936, 6.847, 10.913], [1.378, 5.684, 6.909], [0.431, 10.41, 12.636], [0.338, 8.929, 14.955], [9.115, 2.527, 10.013], [0.955, 10.471, 11.124], [4.754, 1.205, 6.395], [3.985, 2.627, 6.732], [7.067, 1.133, 10.361], [0.693, 1.414, 13.226], [5.816, 10.239, 8.366], [1.142, 0.468, 6.178], [4.529, 9.182, 13.611], [9.658, 3.0, 8.618], [1.373, 9.472, 13.694], [2.437, 2.69, 6.184], [2.466, 3.932, 13.208], [10.167, 6.987, 8.364], [6.788, 4.512, 12.814], [4.466, 4.118, 10.443], [6.394, 0.461, 13.497], [7.506, 3.908, 5.27], [1.455, 8.061, 10.63], [5.727, 0.327, 9.946], [3.308, 9.922, 7.488], [0.165, 3.742, 12.05], [5.055, 7.336, 6.325], [0.643, 9.348, 10.007], [9.058, 7.539, 9.47], [6.293, 5.857, 10.002], [8.756, 1.904, 12.445], [9.563, 9.045, 9.812], [1.752, 4.029, 11.746], [1.452, 8.335, 6.584], [1.031, 9.946, 8.584], [2.407, 6.802, 10.262], [2.314, 2.867, 10.707], [5.306, 8.948, 6.102], [1.768, 5.448, 10.908], [7.996, 5.432, 13.311], [5.923, 6.235, 5.46], [10.247, 4.506, 8.77], [1.723, 9.815, 7.163], [6.281, 4.722, 6.031], [6.855, 5.044, 7.521], [4.933, 3.802, 6.103], [8.547, 2.899, 7.439], [9.44, 5.187, 6.366], [0.447, 2.175, 8.033], [0.943, 2.064, 6.463], [4.836, 10.209, 7.06], [10.082, 2.632, 13.058], [7.95, 2.268, 11.082], [0.57, 2.453, 19.709], [9.405, 6.64, 19.483], [0.639, 6.355, 23.666], [0.634, 8.797, 23.728], [9.388, 2.409, 23.305], [2.384, 6.404, 21.708], [4.134, 6.354, 23.665], [2.385, 1.157, 21.724], [2.384, 7.65, 23.297], [6.081, 1.276, 19.673], [5.541, 2.968, 18.862], [9.385, 9.129, 21.915], [3.928, 7.808, 19.427], [5.887, 2.409, 23.306], [4.185, 0.254, 20.012], [9.404, 1.269, 19.568], [4.136, 9.226, 16.251], [2.335, 6.511, 19.647], [5.882, 6.408, 21.707], [5.965, 0.151, 18.027], [0.638, 4.992, 22.19], [2.385, 3.875, 21.908], [7.636, 8.797, 23.73], [0.636, 3.554, 23.724], [7.71, 10.435, 19.996], [9.385, 7.653, 23.298], [7.643, 7.76, 19.697], [4.154, 5.276, 20.01], [7.462, 9.135, 16.022], [5.915, 5.357, 17.913], [9.342, 2.668, 17.856], [7.597, 3.911, 18.37], [4.136, 10.243, 22.206], [0.547, 10.438, 20.06], [9.388, 6.405, 21.711], [0.667, 3.878, 18.287], [7.637, 10.245, 22.208], [5.887, 3.879, 21.911], [7.637, 1.112, 23.683], [2.386, 2.407, 23.306], [0.636, 10.244, 22.207], [9.389, 3.875, 21.906], [7.639, 4.991, 22.187], [0.639, 1.11, 23.683], [4.134, 8.795, 23.726], [9.74, 1.785, 16.07], [4.137, 1.109, 23.681], [5.918, 8.074, 17.92], [7.776, 2.483, 19.814], [6.958, 3.328, 16.571], [2.388, 10.236, 18.174], [5.887, 9.133, 21.918], [7.639, 3.554, 23.721], [5.886, 1.161, 21.724], [5.885, 7.651, 23.297], [0.79, 7.725, 19.439], [7.71, 9.166, 18.066], [7.937, 1.244, 15.412], [4.135, 4.991, 22.189], [2.385, 9.13, 21.915], [7.54, 5.274, 20.006], [9.386, 1.156, 21.725], [9.345, 7.977, 17.907], [7.634, 6.356, 23.661], [2.79, 2.75, 18.677], [2.228, 1.111, 19.635], [1.107, 2.861, 16.488], [9.757, 7.877, 14.436], [4.135, 3.552, 23.722], [4.073, 4.166, 18.218], [4.314, 9.422, 18.221], [5.919, 6.68, 19.49], [5.64, 6.538, 15.101], [0.653, 5.212, 20.071], [4.067, 3.987, 16.177], [8.629, 7.22, 12.817], [9.795, 3.088, 14.559], [1.32, 8.666, 16.185], [9.463, 9.794, 12.715], [5.753, 8.337, 15.337], [5.863, 4.821, 15.747], [9.406, 5.109, 18.151], [6.123, 1.89, 15.042], [2.262, 5.293, 18.031], [9.43, 0.1, 17.898], [3.796, 1.425, 14.909], [0.518, 9.183, 18.047], [6.99, 8.533, 13.243], [10.12, 10.39, 15.321], [8.215, 10.04, 14.334], [2.665, 3.095, 15.009], [3.164, 10.051, 14.779]]}, "structure_after_r2SCAN": {"cell_angstrom": [10.5, 10.5, 29.0], "elements": "O Si O Si O O Si Si O Si O Si O O O O Si O O O O Si Si O O O Si O O O O O Si O O O O Si O O O O Si O O Si Si Si O O O Si O O Si O O O O O O Si Si O O O O O Si Si Si Si O Hf O O Hf O O O Hf Hf O O O Hf O Hf O Hf O O Hf O O O O Hf O O O O O Hf Hf O O Hf Hf O O Hf Hf O Hf O O Hf O O O O O O O O Hf O Hf O Hf O O O O O O Hf O O O Hf Hf Hf O O O Sc O O O Sc Sc O Sc O O O Sc O O Sc Sc Sc", "tags": "00111000011111000101011110011001010101110110101111110011011000000000001111222222211212111121222212111111212122222222212111122221112212121111211111111111111111111111", "positions_angstrom": [[10.264, 2.8, 5.548], [2.263, 7.018, 7.092], [5.557, 5.331, 12.384], [5.742, 9.298, 12.568], [3.931, 6.773, 10.878], [3.798, 2.827, 8.337], [10.419, 5.594, 7.587], [8.931, 3.667, 6.056], [3.517, 6.931, 6.089], [4.982, 5.542, 10.899], [4.558, 1.358, 10.26], [3.75, 2.742, 9.93], [6.817, 3.284, 11.286], [5.47, 9.5, 10.986], [2.628, 7.058, 8.672], [5.298, 7.05, 7.913], [6.586, 6.3, 8.505], [6.056, 3.254, 13.848], [7.691, 7.498, 8.57], [8.921, 6.737, 10.843], [1.378, 5.684, 6.909], [0.37, 10.462, 12.592], [0.278, 8.688, 14.716], [9.074, 2.467, 9.971], [0.952, 10.533, 11.102], [4.754, 1.205, 6.395], [3.985, 2.627, 6.732], [7.144, 0.846, 10.375], [0.55, 1.434, 13.336], [5.816, 10.239, 8.366], [1.142, 0.468, 6.178], [4.47, 8.777, 13.442], [9.658, 3.0, 8.618], [1.3, 9.407, 13.545], [2.437, 2.69, 6.184], [2.495, 3.781, 13.123], [10.167, 6.987, 8.364], [6.685, 4.178, 12.65], [4.37, 4.146, 10.415], [6.304, 0.114, 13.35], [7.506, 3.908, 5.27], [1.486, 8.081, 10.642], [5.713, 0.242, 9.939], [3.308, 9.922, 7.488], [0.173, 3.727, 11.997], [5.055, 7.336, 6.325], [0.655, 9.357, 10.016], [9.064, 7.526, 9.458], [6.279, 5.843, 9.998], [8.673, 1.974, 12.392], [9.582, 9.011, 9.852], [1.765, 3.975, 11.683], [1.452, 8.335, 6.584], [1.031, 9.946, 8.584], [2.418, 6.803, 10.265], [2.29, 2.801, 10.643], [5.306, 8.948, 6.102], [1.792, 5.429, 10.897], [8.064, 4.89, 13.013], [5.923, 6.235, 5.46], [10.247, 4.506, 8.77], [1.723, 9.815, 7.163], [6.281, 4.722, 6.031], [6.855, 5.044, 7.521], [4.933, 3.802, 6.103], [8.547, 2.899, 7.439], [9.44, 5.187, 6.366], [0.447, 2.175, 8.033], [0.943, 2.064, 6.463], [4.836, 10.209, 7.06], [9.962, 2.722, 13.02], [7.891, 2.122, 10.988], [0.507, 1.884, 19.481], [9.345, 6.088, 19.258], [0.568, 5.795, 23.458], [0.563, 8.237, 23.52], [9.317, 1.849, 23.097], [2.313, 5.844, 21.5], [4.063, 5.794, 23.457], [2.314, 0.597, 21.516], [2.314, 7.09, 23.089], [6.001, 0.727, 19.466], [5.48, 2.43, 18.666], [9.314, 8.569, 21.707], [3.855, 7.256, 19.23], [5.816, 1.849, 23.098], [4.11, -0.31, 19.812], [9.344, 0.696, 19.363], [4.102, 8.636, 16.053], [2.271, 5.974, 19.448], [5.811, 5.848, 21.499], [5.88, -0.383, 17.828], [0.567, 4.432, 21.982], [2.314, 3.315, 21.7], [7.565, 8.237, 23.522], [0.565, 2.994, 23.516], [7.605, 9.881, 19.818], [9.314, 7.093, 23.09], [7.603, 7.197, 19.515], [4.076, 4.721, 19.815], [7.358, 8.794, 15.854], [5.835, 4.841, 17.739], [9.299, 2.102, 17.605], [7.532, 3.361, 18.174], [4.065, 9.684, 21.998], [0.499, 9.879, 19.866], [9.317, 5.845, 21.503], [0.622, 3.346, 18.098], [7.566, 9.685, 22.0], [5.816, 3.32, 21.703], [7.566, 0.552, 23.475], [2.315, 1.847, 23.098], [0.565, 9.684, 21.999], [9.318, 3.315, 21.698], [7.568, 4.431, 21.979], [0.568, 0.55, 23.474], [4.063, 8.235, 23.518], [9.731, 1.545, 15.723], [4.066, 0.549, 23.473], [5.86, 7.537, 17.765], [7.718, 1.915, 19.574], [6.836, 2.855, 16.369], [2.319, 9.683, 17.945], [5.816, 8.573, 21.71], [7.568, 2.994, 23.513], [5.815, 0.601, 21.516], [5.814, 7.091, 23.089], [0.72, 7.171, 19.184], [7.659, 8.623, 17.886], [7.935, 0.961, 15.097], [4.064, 4.431, 21.981], [2.314, 8.57, 21.707], [7.472, 4.709, 19.804], [9.316, 0.596, 21.517], [9.258, 7.382, 17.653], [7.563, 5.797, 23.453], [2.728, 2.193, 18.467], [2.167, 0.542, 19.417], [1.105, 2.454, 16.258], [9.64, 7.739, 14.11], [4.064, 2.992, 23.514], [4.003, 3.622, 18.024], [4.258, 8.865, 18.012], [5.856, 6.143, 19.308], [6.3, 6.111, 14.976], [0.591, 4.658, 19.871], [3.991, 3.615, 15.984], [8.457, 6.771, 12.714], [9.661, 3.137, 14.531], [1.274, 8.227, 15.871], [9.393, 9.918, 12.614], [5.778, 7.877, 15.097], [5.834, 4.425, 15.616], [9.344, 4.541, 17.962], [6.064, 1.522, 14.836], [2.2, 4.762, 17.846], [9.326, -0.549, 17.809], [3.754, 0.997, 14.781], [0.429, 8.634, 17.785], [6.925, 8.219, 13.023], [10.069, 10.062, 15.273], [8.161, 9.694, 14.166], [2.63, 2.702, 14.805], [3.132, 9.618, 14.665]]}, "run_times": ["melt and quench of 2 cells with the learned potential PET-MAD, 64 runs (164 atoms): 3,988 to 5,623 s each on 4 vCPUs (AMD EPYC).", "r²SCAN relaxation, 127 runs (164 atoms): 100 to 1,087 s each on 16 vCPUs (AMD EPYC, Intel Xeon).", "HSE06 single point, 4 runs (164 atoms): 388 to 533 s each on 16 vCPUs (AMD EPYC)."]}